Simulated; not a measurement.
{"title": "H(g) + Br* → HBr(g), at a surface Si atom on Br-covered Si(001)-2×1", "sort": "abstraction by a radical", "process": "epitaxy on Si from the vapour, or its doping, pretreatment or contamination", "equation": "H(g) + Br* → HBr(g)", "surface": "Br-covered Si(001)-2×1: rows of dimers, eight to a cell. Each dangling bond bears Br. The site is a surface Si atom. In the equation, * marks a group on the surface.", "molecules": ["atomic hydrogen"], "series": [{"series": "abstraction by a radical, as the crystal changes (reaction: H(g) + Br* → HBr(g); face: (001)-2×1; cover of the other sites: Br)", "what_changes": "the crystal", "here": "Si, at a surface Si atom"}, {"series": "abstraction by a radical, as the face changes (reaction: H(g) + Br* → HBr(g); crystal: Si; cover of the other sites: Br; at a surface Si atom)", "what_changes": "the face", "here": "(001)-2×1"}], "method": {"slab": "The slab has 7 atomic layers, and was built at the bulk's r²SCAN+rVV10 lattice constants. Its lowest two layers are held, as is the underside's ending of H. The top's reconstruction and cover were chosen, and weren't tested against others. For this record DFT relaxed all but the 64 held atoms of the slab's 160 (Si₁₁₂H₃₂Br₁₆), in a periodic cell of 15.37 by 15.37 Å at 90° (2.36 nm²) that is 25 Å high.", "dft": "Plane-wave PAW DFT in our DFT code, with a cutoff of 510 eV (around which the plane waves fade out), the single k-point (0.25, 0.25), Gaussian smearing of 0.02 eV and a dipole correction. Each gas is one molecule in a box, at the same cutoff. Structures were converged on r²SCAN+rVV10's own forces, to 0.03 eV/Å unless a doubt says otherwise, by our optimiser, in which a learned potential only chooses the next point. Each energy is then a single point with a search for lower electronic states, magnetic ones included. The values in HSE06-D3(BJ), rev-vdW-DF2 and RPBE are such single points on r²SCAN+rVV10's structures, and not those methods' own minima or saddles. RPBE has no dispersion term, so can put a state that dispersion binds, as it does a large adsorbed molecule, far too high.", "search": "Paths were searched with the potential PET-MAD (PET-MAD-S 1.6, learned from r²SCAN without spin), with D3(BJ) added. From 1 choice of reacting atoms it relaxed 80 poses with the bonds half made, tried to climb from 4 of them to saddles, and drove the bonds from 10 other starts, and found 8 paths, repeats included. One of the lowest paths was then tried in DFT. Each saddle has a negative curvature in DFT, and was followed down on both sides. A lower path, or another reaction altogether, may exist. Any barrier between the gas and the path's start wasn't searched for in DFT.", "clusters": "A value “on a cluster” is the slab's in HSE06-D3(BJ), plus the named method's less HSE06-D3(BJ)'s on H10BrSi4, which is cut from each structure around the reacting atoms, with H on its 9 cut bonds. A gas is its own cluster. Those runs are our DFT code's, all-electron and scalar-relativistic, with the functionals in x2c-TZVPPall with added diffuse functions, and with no counterpoise correction. CCSD(T) is on restricted Hartree–Fock orbitals, with a frozen core and frozen natural orbitals, in x2c-TZVPPall, and MP2 adds the step to x2c-QZVPPall with diffuse functions, without extrapolating. Whatever the cluster leaves out, such as most of a molecule's binding by dispersion, stays the hybrid's. As a test of the cut, the change from r²SCAN+rVV10 to HSE06-D3(BJ) in the reaction energy differs by 0.02 eV between cluster and slab, or 5% of that value.", "zero_point_terms": "They are harmonic, from the vibrations of 6 atoms at and around the reacting bonds, with all the others held. Each is for r²SCAN+rVV10's own states, and needn't suit a method whose value is between others.", "warnings": "The optimiser's points go through the program's interface for dynamics, which can warn of a trajectory's energy whenever the search jumps to an unrelated structure. A real change of electronic state at a given structure shows against its single point, and is then listed as a doubt."}, "known_errors": ["This sort of step missed our check against measurements. Against 3 measured activation energies for an H atom to take hydrogen from silicon or diamond, with zero-point terms added and the lowest of our mechanisms for each, r²SCAN+rVV10 was off by 0.15 eV on average (131% of their mean size), and too low in each. Most of that error is diamond's, as silicon has almost no barrier.", "In 94 random steps of this kind, a second search with two to four times the tries found a path more than 0.1 eV lower, or one with no barrier, in 6, where barriers averaged 1.0 eV. Six slower ones hadn't ended, and neither search can find a mechanism that wasn't among its routes.", "On our structures, mostly of non-metals, VASP's single points repeated 133 of r²SCAN+rVV10's barriers to 0.008 eV on average (1% of their mean size), and 159 reaction energies to 0.012 eV (1%). A finer k-mesh moved such values by under 0.01 eV on average (under 1%), and by 0.17 eV at most.", "Energies are electronic ones, extrapolated to no smearing, with no zero-point, thermal or entropy terms and no spin–orbit coupling. They hold for this slab and coverage, and the slab's size wasn't varied for this case."], "reacting_bonds": {"site_and_mechanism": "the radical bonds to the Br atom", "bonds_to_form": ["H161–Br159"], "bonds_to_break": ["Si11–Br159"]}, "outcome": "One saddle was found on the path. The path's largest rise is from the path's end to the products apart.", "values": [{"quantity": "barrier", "definition": "The energy of the saddle less that of the path's start.", "eV": {"r²SCAN+rVV10": 0.08, "CCSD(T) on a cluster": 0.31, "HSE06-D3(BJ)": 0.19, "rev-vdW-DF2": 0.0, "RPBE": 0.04, "ωB97M-V on a cluster": 0.33}, "agreement": "The slab's 3 methods with dispersion span 0.19 eV.", "zero_point_term_to_add_eV": {"r²SCAN+rVV10": 0.0}}, {"quantity": "saddle's energy from the gas", "definition": "The energy of the saddle less that of the reactants apart. It's negative where the saddle lies below the gas's level.", "eV": {"r²SCAN+rVV10": -0.01, "CCSD(T) on a cluster": 0.28, "HSE06-D3(BJ)": 0.15, "rev-vdW-DF2": -0.08, "RPBE": 0.11, "ωB97M-V on a cluster": 0.33}, "agreement": "The slab's 3 methods with dispersion disagree on the sign, and span 0.23 eV.", "zero_point_term_to_add_eV": {"r²SCAN+rVV10": 0.02}}, {"quantity": "reverse barrier", "definition": "The energy of the saddle less that of the path's end.", "eV": {"r²SCAN+rVV10": 0.62, "CCSD(T) on a cluster": 0.85, "HSE06-D3(BJ)": 0.74, "rev-vdW-DF2": 0.69, "RPBE": 0.83, "ωB97M-V on a cluster": 0.87}, "agreement": "The slab's 3 methods with dispersion span 0.12 eV, or 19% of r²SCAN+rVV10's value.", "zero_point_term_to_add_eV": {"r²SCAN+rVV10": -0.14}}, {"quantity": "largest rise", "definition": "Each method's own largest rise from one state to a later one, between the reactants and the products, among the states that it calculated. In r²SCAN+rVV10 it's from the path's end to the products apart.", "eV": {"r²SCAN+rVV10": 0.27, "CCSD(T) on a cluster": 0.31, "HSE06-D3(BJ)": 0.34, "rev-vdW-DF2": 0.28, "RPBE": 0.11, "ωB97M-V on a cluster": 0.33}, "agreement": "The slab's 3 methods with dispersion span 0.07 eV, or 26% of r²SCAN+rVV10's value.", "zero_point_term_to_add_eV": {"r²SCAN+rVV10": -0.03}}, {"quantity": "adsorption energy", "definition": "The energy of the path's start less that of the reactants apart. It's negative where the gas binds, before it reacts. Only places near the reacting sites were searched.", "eV": {"r²SCAN+rVV10": -0.09, "CCSD(T) on a cluster": -0.03, "HSE06-D3(BJ)": -0.03, "rev-vdW-DF2": -0.09, "RPBE": 0.06, "ωB97M-V on a cluster": 0.0}, "agreement": "The slab's 3 methods with dispersion agree on the sign, and span 0.06 eV. RPBE, without dispersion, has the opposite sign to r²SCAN+rVV10.", "zero_point_term_to_add_eV": {"r²SCAN+rVV10": 0.03}}, {"quantity": "reaction energy", "definition": "The energy of the products apart less that of the reactants apart. It's negative where the step releases energy. The surface after was relaxed from this path's end, and may not be in its lowest form.", "eV": {"r²SCAN+rVV10": -0.36, "CCSD(T) on a cluster": -0.29, "HSE06-D3(BJ)": -0.24, "rev-vdW-DF2": -0.5, "RPBE": -0.84, "ωB97M-V on a cluster": -0.23}, "agreement": "The slab's 3 methods with dispersion agree on the sign, and span 0.26 eV, or 72% of r²SCAN+rVV10's value. RPBE, without dispersion, has the same sign as r²SCAN+rVV10.", "zero_point_term_to_add_eV": {"r²SCAN+rVV10": 0.13}}, {"quantity": "reaction energy before anything leaves", "definition": "The energy of the path's end less that of the reactants apart.", "eV": {"r²SCAN+rVV10": -0.62, "CCSD(T) on a cluster": -0.57, "HSE06-D3(BJ)": -0.59, "rev-vdW-DF2": -0.78, "RPBE": -0.72, "ωB97M-V on a cluster": -0.54}, "agreement": "The slab's 3 methods with dispersion agree on the sign, and span 0.19 eV, or 31% of r²SCAN+rVV10's value. RPBE, without dispersion, has the same sign as r²SCAN+rVV10.", "zero_point_term_to_add_eV": {"r²SCAN+rVV10": 0.16}}, {"quantity": "desorption energy of what leaves", "definition": "The energy of the products apart less that of the path's end. It includes the surface's relaxation afterwards, and no barrier to it was searched for.", "eV": {"r²SCAN+rVV10": 0.27, "CCSD(T) on a cluster": 0.28, "HSE06-D3(BJ)": 0.34, "rev-vdW-DF2": 0.28, "RPBE": -0.12, "ωB97M-V on a cluster": 0.31}, "agreement": "The slab's 3 methods with dispersion agree on the sign, and span 0.07 eV, or 26% of r²SCAN+rVV10's value. RPBE, without dispersion, has the opposite sign to r²SCAN+rVV10.", "zero_point_term_to_add_eV": {"r²SCAN+rVV10": -0.03}}], "rate_constants": {"about": "log₁₀ of rates in s⁻¹ over one saddle at one site, by harmonic transition-state theory. Each takes its method's energies, and r²SCAN+rVV10's quantum vibrations of the atoms that the zero-point terms cover, with those under 50 cm⁻¹ raised to that. The spread is that of the methods with dispersion. It isn't the whole error, since tunnelling, other paths, anharmonic motion and the other atoms' entropy are left out. None is given where a barrier is too low for the theory, or from a molecule that the method binds by under 3kT. They haven't been checked against measurements, and aren't rates of growth or etching.", "tables": [{"of": "From the gas over the saddle. It's for a free site and an ideal gas at 1 Torr, and holds while adsorbed molecules mostly desorb again. None is given where they would mostly fill the site.", "rates": [{"celsius": 400, "log10_per_second": {"r²SCAN+rVV10": null, "CCSD(T) on a cluster": 3.6, "HSE06-D3(BJ)": 4.5, "rev-vdW-DF2": null, "RPBE": 4.9, "ωB97M-V on a cluster": 3.2}}, {"celsius": 600, "log10_per_second": {"r²SCAN+rVV10": null, "CCSD(T) on a cluster": 4.1, "HSE06-D3(BJ)": 4.9, "rev-vdW-DF2": null, "RPBE": 5.1, "ωB97M-V on a cluster": 3.8}}, {"celsius": 800, "log10_per_second": {"r²SCAN+rVV10": null, "CCSD(T) on a cluster": 4.5, "HSE06-D3(BJ)": 5.1, "rev-vdW-DF2": null, "RPBE": 5.3, "ωB97M-V on a cluster": 4.2}}, {"celsius": 1000, "log10_per_second": {"r²SCAN+rVV10": null, "CCSD(T) on a cluster": 4.7, "HSE06-D3(BJ)": 5.2, "rev-vdW-DF2": null, "RPBE": 5.4, "ωB97M-V on a cluster": 4.5}}]}, {"of": "Backwards from the path's end over the saddle. The molecule can desorb instead, so this doesn't rank gases by how readily they react.", "rates": [{"celsius": 400, "log10_per_second": {"r²SCAN+rVV10": 9.1, "CCSD(T) on a cluster": 7.3, "HSE06-D3(BJ)": 8.2, "rev-vdW-DF2": 8.5, "RPBE": null, "ωB97M-V on a cluster": 7.2}, "spread_in_decades": 1.9}, {"celsius": 600, "log10_per_second": {"r²SCAN+rVV10": 10.0, "CCSD(T) on a cluster": 8.7, "HSE06-D3(BJ)": 9.3, "rev-vdW-DF2": 9.6, "RPBE": null, "ωB97M-V on a cluster": 8.5}, "spread_in_decades": 1.5}, {"celsius": 800, "log10_per_second": {"r²SCAN+rVV10": null, "CCSD(T) on a cluster": null, "HSE06-D3(BJ)": 10.0, "rev-vdW-DF2": null, "RPBE": null, "ωB97M-V on a cluster": 9.4}}]}]}, "states": {"about": "All of these are r²SCAN+rVV10's, unless a key names another method. An atom's number is its place in the cell, and a bonded neighbour is any atom within about 1.3 times the sum of the covalent radii, which at a saddle can be a mere contact. Energies count from the surface before the step, with any arriving gas far away. An imaginary wavenumber is from DFT's curvature along a direction that the optimiser's model gave, so its size is a lower limit. Stiff vibrations are the harmonic ones above 1300 cm⁻¹, of the atoms around the reacting bonds alone. Bader's charges are left out where their basins were doubtful, and on a slab with covalent bonds between like atoms, where their signs can mislead. Löwdin's are on another scale, and are too positive by the electrons that their orbitals miss, as their mean shows. Atoms' moments are Hirshfeld's. A slab's gap and edges are those of the whole thin slab at its k-points, surface states and underside included, so they aren't the material's own. Those points omit Γ, so they can overstate even the slab's gap, and serve only to compare states. Where a molecule has no bound empty level, its LUMO is a state of its box. The dipole is the whole cell's, and is positive where its positive end is on top.", "in_order": [{"state": "the surface before the step", "is": "a minimum", "lengths_Å": {"Si11–Br159": 2.22}, "bonded_neighbours_Å": {"Si11": "Br159 2.22, Si23 2.35, Si27 2.35, Si12 2.41", "Br159": "Si11 2.22"}, "loewdin_charges_e": {"Si11": 0.29, "Br159": -0.14, "mean of all atoms": 0.04}, "gap_eV": {"r²SCAN+rVV10": 1.82, "HSE06-D3(BJ)": 2.3}, "band_edges_from_the_vacuum_eV": {"r²SCAN+rVV10": {"highest_filled": -6.12, "lowest_empty": -4.3}, "HSE06-D3(BJ)": {"highest_filled": -6.45, "lowest_empty": -4.15}}, "dipole_e_Å": -0.88}, {"state": "the arriving gas", "is": "an atom of H", "bonded_neighbours_Å": {"H161": "none"}, "loewdin_charges_e": {"H161": 0.0, "mean of all atoms": 0.0}, "moments_muB": {"molecule": 1.0, "H161": 1.0}}, {"state": "the path's start", "is": "a minimum", "energy_eV": -0.09, "lengths_Å": {"H161–Br159": 3.1, "Si11–Br159": 2.22}, "bonded_neighbours_Å": {"Si11": "Br159 2.22, Si27 2.35, Si23 2.35, Si12 2.42", "Br159": "Si11 2.22", "H161": "none"}, "loewdin_charges_e": {"Si11": 0.29, "Br159": -0.13, "H161": -0.01, "mean of all atoms": 0.04}, "moments_muB": {"cell": 1.0, "H161": 0.88}, "gap_eV": {"r²SCAN+rVV10": 1.82, "HSE06-D3(BJ)": 2.3}, "dipole_e_Å": -0.91}, {"state": "the saddle", "is": "a saddle", "energy_eV": -0.01, "lengths_Å": {"H161–Br159": 1.88, "Si11–Br159": 2.33}, "angles_deg": {"Si11–Br159–H161": 162}, "imaginary_wavenumber_per_cm": 396, "bonded_neighbours_Å": {"Si11": "Br159 2.33, Si23 2.35, Si27 2.35, Si12 2.41", "Br159": "Si11 2.33", "H161": "none"}, "loewdin_charges_e": {"Si11": 0.21, "Br159": -0.08, "H161": 0.0, "mean of all atoms": 0.04}, "moments_muB": {"cell": 1.0, "H161": 0.58, "Si11": 0.15, "Br159": 0.13}, "gap_eV": {"r²SCAN+rVV10": 1.72, "HSE06-D3(BJ)": 2.15}, "dipole_e_Å": -0.9}, {"state": "the path's end", "is": "a minimum", "energy_eV": -0.62, "lengths_Å": {"H161–Br159": 1.43, "Si11–Br159": 3.41}, "stiff_vibrations_per_cm": [2446], "bonded_neighbours_Å": {"Si11": "Si27 2.34, Si23 2.34, Si12 2.40", "Br159": "H161 1.43", "H161": "Br159 1.43"}, "loewdin_charges_e": {"Si11": 0.05, "Br159": -0.09, "H161": 0.19, "mean of all atoms": 0.04}, "moments_muB": {"cell": 1.0, "Si11": 0.52}, "gap_eV": {"r²SCAN+rVV10": 1.06, "HSE06-D3(BJ)": 1.38}, "dipole_e_Å": -0.87}, {"state": "the surface after the step", "is": "a minimum", "bonded_neighbours_Å": {"Si11": "Si23 2.34, Si27 2.34, Si12 2.40"}, "loewdin_charges_e": {"Si11": 0.06, "mean of all atoms": 0.04}, "moments_muB": {"cell": 1.0, "Si11": 0.6}, "gap_eV": {"r²SCAN+rVV10": 1.23, "HSE06-D3(BJ)": 1.56}, "band_edges_from_the_vacuum_eV": {"r²SCAN+rVV10": {"highest_filled": -5.89, "lowest_empty": -4.66}, "HSE06-D3(BJ)": {"highest_filled": -6.12, "lowest_empty": -4.56}}, "dipole_e_Å": -0.87}, {"state": "the leaving gas", "is": "a molecule of HBr", "lengths_Å": {"H161–Br159": 1.42}, "stiff_vibrations_per_cm": [2637], "bonded_neighbours_Å": {"Br159": "H161 1.42", "H161": "Br159 1.42"}, "loewdin_charges_e": {"Br159": -0.14, "H161": 0.22, "mean of all atoms": 0.04}, "homo_lumo_gap_eV": {"r²SCAN+rVV10": 6.8, "HSE06-D3(BJ)": 7.31}}]}, "structures": {"about": "Positions in Å of the reacting groups and the atoms that hold them, with the vacuum along +z. The slab is periodic in its plane, so two bonded atoms may be printed a cell apart. The minima and saddles are r²SCAN+rVV10's.", "the path's start": "Si11 8.40 7.69 14.98; Si12 10.82 7.69 14.98; Si23 7.78 5.77 13.77; Si27 7.78 9.61 13.77; Br159 7.68 7.69 17.08; H161 5.96 5.76 18.78", "the saddle": "Si11 8.41 7.69 14.96; Si12 10.82 7.69 14.98; Si23 7.78 5.77 13.77; Si27 7.78 9.61 13.76; Br159 7.63 7.64 17.16; H161 6.80 7.06 18.75", "the path's end": "Si11 8.40 7.69 14.96; Si12 10.80 7.69 14.98; Si23 7.78 5.78 13.76; Si27 7.78 9.60 13.76; Br159 7.80 7.65 18.31; H161 7.78 6.26 17.96"}, "run_times": ["relaxations with the learned potential PET-MAD and D3(BJ) (160 atoms): 57 s on 8 vCPUs (AMD EPYC).", "search for the step's paths with the learned potential PET-MAD and D3(BJ) (161 atoms): 528 s on 16 vCPUs (Intel Xeon).", "r²SCAN+rVV10 relaxation in our DFT code, with the learned potential PET-MAD choosing the steps, 2 runs (159 to 160 atoms): 38 to 1,512 s each on 16 vCPUs (AMD EPYC, Intel Xeon).", "r²SCAN+rVV10 single point in our DFT code, with a search for lower electronic states, 5 runs (159 to 161 atoms): 186 to 231 s each on 16 vCPUs (AMD EPYC, Intel Xeon).", "r²SCAN+rVV10 relaxation of a molecule in our DFT code, with the learned potential PET-MAD choosing the steps, 2 runs (1 to 2 atoms): 31 to 35 s each on 8 vCPUs (AMD EPYC, AMD EPYC 9755).", "r²SCAN+rVV10 single point of a molecule in our DFT code, with a search for lower electronic states, 2 runs (1 to 2 atoms): 28 to 34 s each on 8 vCPUs (AMD EPYC, AMD EPYC 9755).", "r²SCAN+rVV10 search for saddles and their ends in our DFT code, with the learned potential PET-MAD choosing the steps (161 atoms): 4,099 s on 16 vCPUs (Intel Xeon).", "rev-vdW-DF2 single point of a molecule in our DFT code, with a search for lower electronic states, 2 runs (1 to 2 atoms): 10 to 22 s each on 8 vCPUs (AMD EPYC, AMD EPYC 9755).", "RPBE single point of a molecule in our DFT code, with a search for lower electronic states, 2 runs (1 to 2 atoms): 7 to 10 s each on 8 vCPUs (AMD EPYC, AMD EPYC 9755).", "HSE06-D3(BJ) single point of a molecule in our DFT code, with a search for lower electronic states, 2 runs (1 to 2 atoms): 8 to 21 s each on 8 vCPUs (AMD EPYC, AMD EPYC 9755).", "rev-vdW-DF2 single point in our DFT code, with a search for lower electronic states (160 atoms): 65 s on 16 vCPUs (AMD EPYC).", "RPBE single point in our DFT code, with a search for lower electronic states (160 atoms): 133 s on 16 vCPUs (AMD EPYC 9755).", "HSE06-D3(BJ) single point in our DFT code, with a search for lower electronic states (160 atoms): 666 s on 16 vCPUs (AMD EPYC).", "rev-vdW-DF2 single points on 4 structures in our DFT code, with a search for lower electronic states (161 atoms): 816 s on 16 vCPUs (Intel Xeon).", "RPBE single points on 4 structures in our DFT code, with a search for lower electronic states (161 atoms): 320 s on 16 vCPUs (AMD EPYC).", "HSE06-D3(BJ) single points on 4 structures in our DFT code, with a search for lower electronic states (161 atoms): 2,211 s on 16 vCPUs (AMD EPYC).", "r²SCAN+rVV10 force constants by finite differences in our DFT code, 5 runs (159 to 161 atoms): 315 to 4,130 s each on 16 vCPUs (AMD EPYC, Intel Xeon).", "r²SCAN+rVV10 force constants by finite differences in our DFT code, 2 runs (1 to 2 atoms): 24 to 54 s each on 8 vCPUs (AMD EPYC, AMD EPYC 9755).", "single points of a molecule or a capped cluster in HSE06-D3(BJ), ωB97M-V, r²SCAN+rVV10, in a triple-zeta basis, in our DFT code, 7 runs (1 to 15 atoms): 3 to 31 s each on 8 vCPUs (AMD EPYC, AMD EPYC 9755).", "CCSD(T) of a molecule or a capped cluster in a triple-zeta basis, with MP2 in a quadruple-zeta one, in our DFT code, 4 runs (14 to 15 atoms): 68 to 269 s each on 16 vCPUs (Intel Xeon, Intel Xeon 6975P-C).", "CCSD(T) of a molecule or a capped cluster in a triple-zeta basis, with MP2 in a quadruple-zeta one, in our DFT code, 3 runs (1 to 13 atoms): 2 to 311 s each on 8 vCPUs (AMD EPYC, AMD EPYC 9755)."]}